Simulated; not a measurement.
{"formula": "MgZnSe2", "space_group": "R3m", "property": "self-trapping of a carrier as a small polaron", "of": {"carrier": "electron"}, "method": {"name": "r²SCAN+rVV10 supercell at one k-point, searched from several distortions in PBEsol, with the carrier's self-interaction avoided by taking its energy from an orbital of the distorted, neutral cell and its forces from a run with a twentieth of it", "program": "VASP 6.6.1, with our DFT code for the permittivities", "known_error": "In 34 cases in oxides and halides, of which only three were free holes, it agreed with measurement on whether a carrier traps itself."}, "notes": ["A starting distortion around a single atom was calculated for Zn, and for no other element.", "The remaining notes are on the crystal's structure and ground state.", "The gap in r²SCAN+rVV10 is typically 20 to 30% too narrow, by our tests."], "caution": "The crystal's structure or ground state is in some doubt; see the notes after the results.", "values": {"trapping_energy_eV": 0.0}, "structure": {"cell": {"a": 4.084, "c": 20.106}, "sites": [["Mg", "3a", 0, 0, 0], ["Zn", "3a", 0, 0, 0.5001], ["Se", "3a", 0, 0, 0.1279], ["Se", "3a", 0, 0, 0.6216]], "relaxed_in": "r²SCAN+rVV10", "starting_structure": "a calculated one from the Alexandria database"}, "ground_state": {"method": "r²SCAN+rVV10", "program": "our DFT code", "energy_above_hull_meV_per_atom": 32, "magnetic_order": "none"}, "notes_on_the_results": {"notes": ["The supercell has 48 atoms, and its images lie 10.8 Å apart. In that cell, at one mean-value k-point, away from Γ, VASP relaxed two starting distortions with PBEsol, in which none bound the electron, and then the likeliest of them with r²SCAN+rVV10. In r²SCAN+rVV10, at that k-point, the undistorted cell's lowest empty orbital is 54% on Se and 41% on Zn, counting only what lies within spheres about the atoms, which would miss much of it if it is s-like.", "No self-trapped electron was found. From the likeliest starting structure it spread too far to count as localised in both functionals, even when the forces that it exerts on the atoms were artificially increased. So the trapping energy is given as 0. A large polaron, wider than the cell, isn't ruled out.", "The remaining notes are on the crystal's structure and ground state.", "Another structure of this formula, one from Alexandria in space group Pna2_1, lies 8 meV per atom below the crystal."]}, "run_times": {"this_property": ["Our DFT code, r²SCAN single point, 2 runs (4 atoms): 5 s (108 k-points) and 8 s (500 k-points) on 4 vCPUs (AMD EPYC).", "Our DFT code, r²SCAN single point with band energies, 2 runs (4 atoms, 108 k-points): 4 s (bands at 3 k-points) and 6 s (bands at 68 k-points) on 4 vCPUs (AMD EPYC).", "Our DFT code, r²SCAN DFPT Γ-point phonons, permittivity and Born charges with their ground state (4 atoms, 196 k-points, further k-points of its own for the field's response): 30 s on 4 vCPUs (AMD EPYC).", "pydefect, finite-size charge corrections: 2 s on 4 vCPUs (Intel Xeon)."]}}